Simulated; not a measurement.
{"formula": "Sc3NiAl2C", "space_group": "Fd-3m", "property": "electric field gradients and quadrupole couplings", "method": {"name": "r²SCAN", "program": "our DFT code", "known_error": "In our tests on 74 crystals, none a known magnet or with a U, 83 quadrupole couplings lay typically 10% from the measured ones, but small ones can be far off, and in four salts with nearly degenerate d orbitals Fe's Mössbauer splittings were mostly 1.6 to 3 times too large."}, "notes": ["The gradients are for atoms at rest. Vzz is the tensor's principal value of largest size. A coupling is the size of eQVzz/h, for the isotope's tabulated quadrupole moment Q (Stone, IAEA, INDC(NDS)-0833, 2021).", "The gradient at Ni is less sure than the known error says. In our repeats of gradients over 0.3 × 10²¹ V/m² that passed our other checks, our DFT code's and VASP's sizes differed by over a quarter at 17 of 48 sites of Ni and 12 of 44 of Ir, against 4% of all others.", "The gradients are those of the magnetic state, whose order, uneven filling of the orbitals or slight distortion can give a site a gradient or an asymmetry that the structure's symmetry forbids. Where it makes a site's atoms differ, the largest is given. An NQR line leaves out the hyperfine field of that order, which would split it."], "caution": "Some of these results are doubtful; see the notes after them.", "values": {"sites": {"Sc": {"Vzz_1e21_V_per_m2": -4.83, "asymmetry": 0.48, "isotope": "45Sc", "quadrupole_coupling_size_MHz": 25.7, "highest_NQR_line_MHz": 5.37}, "Ni": {"Vzz_1e21_V_per_m2": 2.02, "asymmetry": 0.0, "isotope": "61Ni", "quadrupole_coupling_size_MHz": 7.92, "highest_NQR_line_MHz": 3.96}, "Al": {"Vzz_1e21_V_per_m2": 0.16, "asymmetry": 0.0, "Vzz_axis": "along ⟨111⟩", "isotope": "27Al", "quadrupole_coupling_size_MHz": 0.571, "highest_NQR_line_MHz": 0.171}, "C": {"Vzz_1e21_V_per_m2": 0.71, "asymmetry": 0.0}}}, "structure": {"origin_choice": 2, "cell": {"a": 12.086}, "sites": [["Sc", "48f", 0.4269, 0.125, 0.125], ["Ni", "16c", 0, 0, 0], ["Al", "32e", 0.2028, 0.2028, 0.2028], ["C", "16d", 0.5, 0.5, 0.5]], "relaxed_in": "r²SCAN", "starting_structure": "a guess, made by putting other elements into another crystal's structure, and relaxing or resizing it with learned potentials"}, "ground_state": {"method": "r²SCAN", "program": "our DFT code", "energy_above_hull_meV_per_atom": 0, "magnetic_order": "ferromagnetic", "kind_of_order_is_decided_in_this_method": false}, "notes_on_the_results": {"notes": ["Among the atoms of Al, Vzz lies along 4 different directions.", "By Löwdin's projections, Al's p orbital along the axis of Vzz holds 0.85 electrons, and the two across it 0.92 each on average. These counts move charge from anions to cations, so they compare only between sites with like neighbours, and to about 0.03 electron. In our tests an imbalance of under 0.2 electron followed the gradient poorly.", "At Sc, Ni and C, a coarser mesh of k-points may change the gradient by up to a quarter, or by 0.04 × 10²¹ V/m² where it is small.", "The remaining notes are on the crystal's structure and ground state.", "The magnetic order is undecided, since the lowest states are too close to rank with confidence. DFT often gives a metal weak moments that the real one lacks, so this one's may not be real."]}, "run_times": {"this_property": ["Our DFT code, r²SCAN single point with electric field gradients, 2 runs (28 atoms, spin-polarised): 23 s (5×5×5 k-mesh) and 29 s (6×6×6 k-mesh) on 16 vCPUs (AMD EPYC).", "Our DFT code, r²SCAN single point (28 atoms, 6×6×6 k-mesh, spin-polarised): 40 s on 16 vCPUs (AMD EPYC).", "Together these used 25 vCPU-minutes."]}}